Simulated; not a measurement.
{"formula": "Sc4BiSbN", "space_group": "Cmcm", "property": "orbital make-up of the electronic states", "method": {"name": "r²SCAN, with Löwdin's projections of the states", "program": "our DFT code", "known_error": "In our tests on 61 crystals, our DFT code and VASP agreed within 0.05 eV on a centre and 1 point on a share nine times in ten, but another choice of orbitals often changes a share by 10 to 60% of itself, and typically moves a centre by 0.1 eV, or by 0.3 for an early metal's d and 0.7 for a metal's p."}, "notes": ["Our DFT code projects the states on free atoms' orbitals, made orthogonal by Löwdin's method, and our own script averages over energy, so counts and shares are approximate.", "A shell's centre is the mean energy of the middle 80% of its filled states, over all its element's atoms, and its marks are the means around their 10% and 90% points. Its count includes its share of the bonds, so a formally empty shell has one too.", "What a shell has below the lowest energy that is counted, as in the 2s bands of N, O and F, is left out, so its count can be short.", "Energies are from the Fermi level, and states are counted down to −12 eV, or −17 for Bi 6s and Sb 5s. A shell may have gaps between its marks, so its centre is a mean and needn't be a level. Weight in a distant band can pull a mark far out, and the centre too.", "Densities of states are of both spins, and are converged to about 5%, except beside narrow peaks and in dips. Those at the Fermi level are averaged over about 0.1 eV, so beside a steep edge they take in its tail.", "The rest of the states lies in shells that aren't named, such as most elements' outer s, or in no orbital, as between the atoms. Most metals' empty p shells aren't projected on, so their neighbours' counts and shares take in part of that weight.", "The d shell of Sc is wide enough to take in part of the neighbours' states, so its weight in the filled states and at the Fermi level can be too high.", "These states are calculated without spin–orbit coupling, which would split Bi 6p and Sb 5p."], "caution": "The crystal's structure or ground state is in some doubt; see the notes after the results.", "values": {"filled_shells": {"Sc 3d": {"electrons_per_atom": 1.8, "centre_eV": -2.48, "lower_mark_eV": -5.9, "upper_mark_eV": -0.2}, "Bi 6s": {"electrons_per_atom": 1.6, "centre_eV": -11.97, "lower_mark_eV": -12.2, "upper_mark_eV": -10.7}, "Bi 6p": {"electrons_per_atom": 4.0, "centre_eV": -3.45, "lower_mark_eV": -5.1, "upper_mark_eV": -2.4}, "Sb 5s": {"electrons_per_atom": 1.6, "centre_eV": -10.36, "lower_mark_eV": -10.5, "upper_mark_eV": -9.0}, "Sb 5p": {"electrons_per_atom": 4.0, "centre_eV": -3.51, "lower_mark_eV": -5.1, "upper_mark_eV": -2.5}, "N 2p": {"electrons_per_atom": 4.2, "centre_eV": -4.7, "lower_mark_eV": -5.7, "upper_mark_eV": -3.5}}, "states_at_the_fermi_level_per_eV_per_atom": 0.68, "mean_states_per_eV_per_atom_in_ranges_from_the_fermi_level": {"−1.5 to 0 eV": 0.29, "−0.3 to 0 eV": 0.59, "0 to 0.3 eV": 0.82, "0 to 1.5 eV": 1.0}, "shares_at_the_fermi_level_percent": {"Sc 3d": 88, "Sb 5p": 2, "Bi 6p": 2, "N 2p": 1, "the rest": 6}, "states_at_the_fermi_level_per_eV_per_atom_of_its_element": {"Sc 3d": 1.04, "Bi 6s": 0.008, "Bi 6p": 0.1, "Sb 5s": 0.007, "Sb 5p": 0.1, "N 2p": 0.064}}, "structure": {"cell": {"a": 6.178, "b": 15.087, "c": 6.179}, "sites": [["Sc", "4c", 0, 0.0938, 0.25], ["Sc", "4c", 0, 0.4021, 0.25], ["Sc", "8d", 0.25, 0.25, 0], ["Bi", "4c", 0, 0.6013, 0.25], ["Sb", "4c", 0, 0.8947, 0.25], ["N", "4c", 0, 0.2493, 0.25]], "relaxed_in": "r²SCAN", "starting_structure": "a calculated one from the Alexandria database"}, "ground_state": {"method": "r²SCAN", "program": "our DFT code", "energy_above_hull_meV_per_atom": 64, "magnetic_order": "ferromagnetic", "kind_of_order_is_decided_in_this_method": false}, "notes_on_the_results": {"notes": ["Within 1.5 eV of the Fermi level the density of states, per eV and atom and averaged over about 0.1 eV, is highest (1.25) at +0.80 eV. Within 1.5 eV of the Fermi level it is lowest (0.016) at −1.15 eV.", "The remaining notes are on the crystal's structure and ground state.", "The magnetic order is undecided, since the lowest states are too close to rank with confidence. DFT often gives a metal weak moments that the real one lacks, so this one's may not be real."]}, "run_times": {"this_property": ["Our DFT code, r²SCAN single point with density of states (14 atoms, 6×6×6 k-mesh, 1,584-point k-mesh for the density of states, spin-polarised): 1.7 min on 16 vCPUs (AMD EPYC)."]}}